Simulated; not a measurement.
{"material": "amorphous In₂O₃", "defect": "Mn in place of In", "method": "These results are calculated by density functional theory, in the hybrid HSE06 unless a key names another functional. The film is modelled by 6 periodic cells, with no surface, which were chosen from 8 for a low energy and a wide gap. First the learned potential PET-MAD-S 1.6 quenched them from the melt at about 60 K/ps, with springs to keep hot anions from pairing. r²SCAN then aged each by keeping whichever of over 100 local disturbances lowered it, and r²SCAN+rVV10 relaxed it to zero stress. Plain r²SCAN then relaxed its atoms once more. Each site is a random In atom of a cell. The film only relaxes about the defect, and isn't melted or annealed with it, so an impurity that was there during growth may be bonded otherwise. Our plane-wave PAW DFT code relaxed each charge at fixed volume and spin, first in r²SCAN (500 eV) from distorted starts and from the neighbouring charges' structures, and then in HSE06 (450 eV) from the best of those, at the k-point (¼, ¼, ¼), with Γ too for the band edges. Spin–orbit coupling and zero-point motion are left out. Charged cells have Kumagai and Oba's correction, and vertical levels that of Gake et al., both in our own code, with the film's dielectric constants from perturbation theory in r²SCAN, at Γ in one to three of its cells.", "known_error": "In our tests, mostly on vacancies, H and main-group guests in oxides and nitrides, a site's thermodynamic level in HSE06 moved by 0.05 eV in VASP at the same structures (root mean square), by 0.2 in a cell four times as large, and by 0.2 with 60% more starts, which moved a mean of six sites by 0.1. Most hardly moved, and a few by 1 eV or more. Those starts moved HSE06's vertical levels by 0.4 eV, and formation energies in both HSE06 and r²SCAN by 0.2, apart from two sites in Si₃N₄. Where we compared them, HSE06's gaps of such cells lay from about 1.5 eV under measured ones (SiO₂ and AlN) to about 1 over (Nb₂O₅), so whether a level near an edge is in a real film's gap isn't settled.", "check_against_measurements": "In HSE06, eleven vertical levels in amorphous oxides were 0.9 eV from measured absorption, photoemission and detrapping energies (root mean square), which misses our bar of 0.6, though an absorption also has the attraction that these leave out. The error in a change was 1.2 eV, against 2.1 for predicting none. HSE06's thermodynamic levels in two silicate glasses failed against redox potentials in melts: under 80% of pairs were in order, and changes were worse than predicting none. A melt compensates each charge and these cells don't, and the errors follow the defect's charge, by about 1 eV for each unit.", "definitions": "A level is the Fermi level at which two relaxed charges are equal in energy, whatever barrier lies between them. A vertical level keeps the atoms of its first charge, and has no attraction between electron and hole. Each method's edges are its own highest filled and lowest empty levels of the same cell with nothing added. They can be tail states, and they and the film's own traps can lie on the miscoordinated atoms that a fast quench leaves. U is the level at which a charge gains an electron less that at which it loses one. It is given only at sites where every carrier is on or beside the defect, and the spin on the Mn changes in both steps with no bond between anions made or broken, so its mean needn't be the difference of the mean levels. A carrier counts as spread if under about half of it lies in a sphere of 15 atoms' volume. So small a cell can't hold a shallow, hydrogen-like state. A state with no unpaired electron is spin-restricted. Each method has its own state of each charge, which is the lowest that it found, except that one with a spread carrier has to be 0.7 eV lower to count, and one with a carrier trapped elsewhere 0.5 eV. Charges that weren't tried can be lower, as the film itself can trap further carriers. A bond is any contact within 0.45 Å of the covalent radii's sum that no third atom bridges at over 80°. Formation energies have the Fermi level at the method's own valence edge, and exchange atoms with δ-Mn and tetragonal In. They leave out what the glass itself gained, where undoing the defect shows a gain. If the Mn held all the change, its formal valence would be the charge plus 3. An atom's spin or share is that in its Voronoi cell.", "charges_tried": ["+2", "+1", "0", "−1"], "site": "1 of 6", "place_angstrom": [9.07, 2.32, 4.21], "bonds_of_the_In_that_was_there_in_r2scan": "O at 2.12, O at 2.15, O at 2.17, O at 2.18, O at 2.24, O at 2.27 Å", "the_host_cells_atoms_by_number_of_bonds_in_r2scan": {"In": {"5": 13, "6": 28, "7": 1}, "O": {"3": 12, "4": 51}}, "structure_before_relaxing_made_from_the_r2scan_host": {"lattice_angstrom": [[11.032, 0.12, -0.12], [0.121, 11.403, -0.137], [-0.122, -0.139, 10.785]], "positions_angstrom": {"In1": [1.84, 6.7, 9.29], "In2": [9.65, 4.87, 6.31], "In3": [7.88, 2.33, 7.94], "In4": [6.54, 10.0, 7.52], "In5": [6.27, 4.1, 5.9], "In6": [9.14, 10.82, 5.7], "In7": [10.49, 5.0, 2.98], "In8": [1.48, 9.78, 8.03], "In9": [4.71, 3.44, 9.56], "In10": [7.63, 8.54, 10.56], "In11": [1.3, 7.07, 5.53], "In12": [3.9, 9.38, 10.35], "In13": [7.4, 5.58, 8.67], "In14": [5.98, 8.79, 2.44], "In15": [9.4, 11.39, 9.0], "In16": [10.43, 6.89, 0.0], "In17": [6.09, 0.4, -0.04], "In18": [8.51, 10.86, 2.52], "In19": [4.2, 5.75, 4.13], "In20": [5.63, 0.68, 4.68], "In21": [3.38, 11.33, 2.55], "In22": [8.11, 2.72, 0.98], "In23": [0.84, 10.87, 4.02], "In24": [10.73, 3.53, 9.24], "In25": [0.56, 1.65, 6.93], "In26": [2.47, 4.25, 6.71], "In27": [9.64, 7.98, 3.02], "In28": [0.61, 9.61, 0.47], "In29": [5.18, 3.11, 2.17], "In30": [4.46, 6.92, 7.6], "In31": [0.08, 1.75, 1.26], "In32": [7.37, 5.61, 2.56], "In33": [3.83, 9.44, 5.34], "In34": [2.07, 2.82, 3.87], "In35": [2.38, 7.63, 2.38], "In36": [2.73, 0.99, 10.05], "In37": [7.23, 7.51, 5.22], "In38": [3.84, 1.33, 7.13], "In39": [9.63, 8.28, 7.76], "In40": [2.28, 4.39, 0.65], "In41": [5.04, 6.34, 0.45], "O42": [11.32, 8.32, 9.04], "O43": [1.25, 2.34, 10.48], "O44": [8.19, 3.18, 5.94], "O45": [7.68, 1.35, 9.94], "O46": [2.03, 0.44, 7.96], "O47": [2.35, 4.81, 4.66], "O48": [10.49, 6.82, 6.45], "O49": [4.59, 5.3, 6.25], "O50": [3.22, 8.25, 8.75], "O51": [1.77, 9.74, 2.3], "O52": [2.76, 11.08, 4.61], "O53": [3.21, 3.07, 8.21], "O54": [5.43, 2.2, 6.05], "O55": [7.74, 0.29, 7.35], "O56": [4.25, 8.27, 1.21], "O57": [9.4, 1.28, 2.34], "O58": [3.17, 7.62, 4.33], "O59": [4.07, -0.02, 0.77], "O60": [2.27, 2.23, 5.83], "O61": [5.77, 9.8, 9.49], "O62": [5.76, 6.7, 9.25], "O63": [0.51, 6.91, 3.53], "O64": [2.31, 6.27, 7.27], "O65": [6.32, 3.76, 8.32], "O66": [4.71, 1.2, 9.24], "O67": [3.56, 5.47, -0.8], "O68": [9.75, 8.83, 0.98], "O69": [7.11, 10.25, 1.09], "O70": [8.75, 7.01, 9.4], "O71": [9.45, 6.16, 1.63], "O72": [8.15, 9.0, 6.35], "O73": [1.39, 7.55, 0.58], "O74": [6.29, 4.51, 0.84], "O75": [9.89, 3.36, 0.29], "O76": [3.86, 2.96, 0.55], "O77": [7.71, 0.51, 4.41], "O78": [5.44, 8.33, 6.4], "O79": [8.49, 3.82, 2.78], "O80": [10.48, 10.32, 7.35], "O81": [6.51, 1.6, 1.68], "O82": [0.45, 3.77, 7.38], "O83": [7.8, 9.0, 3.48], "O84": [1.85, 9.01, 6.16], "O85": [5.81, 4.33, 3.77], "O86": [10.61, 3.81, 4.65], "O87": [10.48, 0.92, 5.24], "O88": [7.49, 5.86, 6.55], "O89": [0.61, 5.17, 10.15], "O90": [10.02, 1.73, 8.23], "O91": [4.06, 1.83, 3.42], "O92": [5.01, 10.98, 6.34], "O93": [8.71, 6.36, 4.12], "O94": [8.34, 9.6, 8.96], "O95": [6.86, 7.3, 1.11], "O96": [2.03, 10.34, 10.03], "O97": [5.9, 6.99, 3.65], "O98": [10.11, 9.96, 3.85], "O99": [1.35, 1.07, 2.79], "O100": [1.04, 3.75, 2.24], "O101": [5.05, 10.3, 3.54], "O102": [3.52, 5.69, 2.01], "O103": [8.98, 4.29, 8.34], "O104": [10.66, 11.5, -0.05], "Mn105": [9.07, 2.32, 4.21]}}, "gap_in_hse06_ev": 2.2, "gap_in_r2scan_ev": 1.18, "levels": [{"charges": "+2/+1", "above_valence_edge_in_hse06_ev": 0.45, "below_conduction_edge_in_hse06_ev": 1.75, "above_valence_edge_in_r2scan_ev": -0.16, "notes_on_hse06": ["Here the spin changes on the atoms beside the Mn, and hardly on the Mn itself."]}, {"charges": "+1/0", "above_valence_edge_in_hse06_ev": 1.64, "below_conduction_edge_in_hse06_ev": 0.56, "above_valence_edge_in_r2scan_ev": 1.45}, {"charges": "0/−1", "above_valence_edge_in_hse06_ev": 2.46, "below_conduction_edge_in_hse06_ev": -0.27, "above_valence_edge_in_r2scan_ev": 2.17, "notes_on_hse06": ["Here it lies above the conduction edge, so charge −1 is at best metastable."]}], "vertical_levels": [{"from_charge": "+2", "to_charge": "+1", "above_valence_edge_in_hse06_ev": 1.53, "below_conduction_edge_in_hse06_ev": 0.67}, {"from_charge": "0", "to_charge": "+1", "above_valence_edge_in_hse06_ev": 0.21, "below_conduction_edge_in_hse06_ev": 1.99}, {"from_charge": "−1", "to_charge": "0", "above_valence_edge_in_hse06_ev": 1.1, "below_conduction_edge_in_hse06_ev": 1.1}], "u_by_charge_in_hse06_ev": {"0": 0.83}, "states_in_hse06": [{"charge": "+2", "unpaired_electrons": 2, "carriers": "on or beside the defect", "lowest_of_the_charges_tried_at_fermi_levels": "below 0.45 eV", "formation_energy_in_r2scan_ev": -1.39, "correction_included_in_hse06_ev": 0.31, "bonds_of_the_added_Mn": "O at 1.86, O at 1.90, O at 1.91, O at 1.92, O at 1.97, O at 2.02 Å", "atoms_with_most_spin": [{"atom": "Mn105", "spin": 3.0}, {"atom": "O79", "spin": -0.81, "from_the_added_atom_angstrom": 1.9, "bonds": "Mn at 1.86, In at 2.41, In at 2.46 Å"}, {"atom": "O85", "spin": -0.1, "from_the_added_atom_angstrom": 3.8, "bonds": "In at 2.12, In at 2.19, In at 2.24, In at 2.35 Å"}], "other_minima": [{"uncorrected_energy_over_this_in_hse06_ev": 0.06, "unpaired_electrons": 4}], "unpaired_electrons_tried_in_either_method": [0, 2, 4], "starts": {"HSE06": 2, "r²SCAN": 16}, "largest_force_ev_per_angstrom": 0.038, "relaxed_positions_of_atoms_that_moved_over_0.15_angstrom": {"In7": [10.87, 5.13, 3.13], "In16": [10.39, 6.71, 0.13], "In18": [8.46, 11.07, 2.52], "In22": [8.01, 2.84, 0.79], "In23": [0.8, 10.99, 3.9], "In27": [9.62, 8.09, 3.12], "In34": [2.26, 2.75, 3.81], "O57": [9.53, 1.47, 2.66], "O68": [9.79, 8.62, 1.03], "O71": [9.5, 5.82, 1.74], "O74": [6.54, 4.5, 0.96], "O77": [7.76, 0.75, 4.41], "O79": [8.12, 3.45, 3.17], "O83": [7.8, 9.17, 3.51], "O86": [10.3, 3.71, 4.51], "O87": [10.31, 1.1, 5.22], "O104": [10.51, 11.44, 0.14]}}, {"charge": "+1", "unpaired_electrons": 3, "carriers": "on or beside the defect", "lowest_of_the_charges_tried_at_fermi_levels": "above 0.45 eV and below 1.64 eV", "formation_energy_in_r2scan_ev": -1.54, "correction_included_in_hse06_ev": 0.05, "bonds_of_the_added_Mn": "O at 1.81, O at 1.88, O at 1.94, O at 1.94, O at 2.10, O at 2.13 Å", "atoms_with_most_spin": [{"atom": "Mn105", "spin": 3.02}], "unpaired_electrons_tried_in_either_method": [1, 3], "starts": {"HSE06": 1, "r²SCAN": 10}, "largest_force_ev_per_angstrom": 0.01, "relaxed_positions_of_atoms_that_moved_over_0.15_angstrom": {"In7": [10.87, 5.11, 3.11], "In16": [10.4, 6.72, 0.11], "In23": [0.78, 11.0, 3.89], "In34": [2.25, 2.75, 3.81], "O44": [8.24, 3.11, 5.82], "O57": [9.54, 1.41, 2.6], "O68": [9.79, 8.65, 1.01], "O71": [9.53, 5.93, 1.77], "O74": [6.5, 4.51, 0.99], "O77": [7.75, 0.73, 4.38], "O79": [8.17, 3.49, 3.06], "O84": [1.96, 9.0, 6.28], "O86": [10.35, 3.69, 4.5], "O87": [10.36, 1.05, 5.19], "O104": [10.57, 11.45, 0.08]}}, {"charge": "0", "unpaired_electrons": 4, "carriers": "on or beside the defect", "lowest_of_the_charges_tried_at_fermi_levels": "above 1.64 eV", "formation_energy_in_r2scan_ev": -0.09, "bonds_of_the_added_Mn": "O at 1.91, O at 1.95, O at 1.96, O at 2.19, O at 2.25, O at 2.26 Å", "atoms_with_most_spin": [{"atom": "Mn105", "spin": 3.82}], "other_minima": [{"uncorrected_energy_over_this_in_hse06_ev": 1.2, "unpaired_electrons": 2, "carriers": "some away from the defect"}], "unpaired_electrons_tried_in_either_method": [0, 2, 4], "starts": {"HSE06": 2, "r²SCAN": 13}, "largest_force_ev_per_angstrom": 0.012, "relaxed_positions_of_atoms_that_moved_over_0.15_angstrom": {"In22": [8.03, 2.87, 0.91], "In23": [0.75, 11.01, 3.88], "In34": [1.65, 3.0, 4.0], "O44": [8.29, 3.15, 5.76], "O47": [2.28, 4.93, 4.74], "O54": [5.55, 2.18, 6.18], "O57": [9.49, 1.35, 2.58], "O84": [1.96, 8.89, 6.28], "O91": [4.27, 1.68, 3.5]}}, {"charge": "−1", "unpaired_electrons": 5, "carriers": "on or beside the defect", "formation_energy_in_r2scan_ev": 2.07, "correction_included_in_hse06_ev": 0.16, "bonds_of_the_added_Mn": "O at 2.11, O at 2.19, O at 2.20, O at 2.23, O at 2.29, O at 2.31 Å", "atoms_with_most_spin": [{"atom": "Mn105", "spin": 4.65}], "other_minima": [{"uncorrected_energy_over_this_in_hse06_ev": 0.63, "unpaired_electrons": 3, "carriers": "some away from the defect"}], "unpaired_electrons_tried_in_either_method": [1, 3, 5], "starts": {"HSE06": 2, "r²SCAN": 11}, "largest_force_ev_per_angstrom": 0.042, "relaxed_positions_of_atoms_that_moved_over_0.15_angstrom": {"In7": [10.31, 5.02, 2.94], "In34": [1.6, 3.0, 4.03], "O47": [2.27, 4.93, 4.76], "O84": [1.94, 8.9, 6.26], "O91": [4.28, 1.68, 3.5]}}]}